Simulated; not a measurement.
{"formula": "ScZr4Cu", "space_group": "P4/mmm", "property": "electric field gradients and quadrupole couplings", "method": {"name": "r²SCAN", "program": "dft", "known_error": "In our tests on 74 crystals, none a known magnet or with a U, 83 quadrupole couplings lay typically 10% from the measured ones, but small ones can be far off, and in four salts with nearly degenerate d orbitals Fe's Mössbauer splittings were mostly 1.6 to 3 times too large."}, "notes": ["The gradients are for atoms at rest. Vzz is the tensor's principal value of largest size. A coupling is the size of eQVzz/h, for the isotope's tabulated quadrupole moment Q (Stone, IAEA, INDC(NDS)-0833, 2021). A site's number counts its element's sites in the structure's order.", "The gradients are those of the magnetic state, whose order, uneven filling of the orbitals or slight distortion can give a site a gradient or an asymmetry that the structure's symmetry forbids. Where it makes a site's atoms differ, the largest is given. An NQR line leaves out the hyperfine field of that order, which would split it."], "caution": "Some of these results are doubtful; see the notes after them.", "structure": {"cell": {"a": 3.209, "c": 12.583}, "sites": [["Sc", "1a", 0, 0, 0], ["Zr", "2g", 0, 0, 0.364], ["Zr", "2h", 0.5, 0.5, 0.1901], ["Cu", "1d", 0.5, 0.5, 0.5]], "relaxed_in": "r²SCAN", "starting_structure": "a calculated one from the Alexandria database"}, "values": {"sites": {"Sc": {"Vzz_1e21_V_per_m2": -0.28, "asymmetry": 0.0, "isotope": "45Sc", "quadrupole_coupling_size_MHz": 1.51, "highest_NQR_line_MHz": 0.324}, "Zr1": {"Vzz_1e21_V_per_m2": null}, "Zr2": {"Vzz_1e21_V_per_m2": -0.96, "asymmetry": 0.0, "isotope": "91Zr", "quadrupole_coupling_size_MHz": 4.07, "highest_NQR_line_MHz": 1.22}, "Cu": {"Vzz_1e21_V_per_m2": -3.03, "asymmetry": 0.0, "Vzz_axis": "along c", "isotope": "63Cu", "quadrupole_coupling_size_MHz": 16.1, "highest_NQR_line_MHz": 8.06}}}, "ground_state": {"method": "r²SCAN", "program": "dft", "energy_above_hull_meV_per_atom": 67, "magnetic_order": "antiferromagnetic", "kind_of_order_is_decided_in_this_method": false}, "notes_on_the_results": {"notes": ["In 10²¹ V/m², Vzz comes out as +0.24 (asymmetry 0.00) at Zr1. That isn't given as a value, since it changes much with the k-points.", "By Löwdin's projections, Cu's d orbitals hold 9.67 electrons, and dxy + dx²−y² − (dxz + dyz)/2 − dz² is −0.02, with z along the axis of Vzz. These counts move charge from anions to cations, so they compare only between sites with like neighbours, and to about 0.03 electron. A positive imbalance makes Vzz more positive, but uneven p orbitals, which aren't counted, often outweigh it.", "At Sc and Zr2, a coarser mesh of k-points may change the gradient by up to a quarter, or by 0.04 × 10²¹ V/m² where it is small.", "The remaining notes are on the crystal's structure and ground state.", "The magnetic order is undecided, since the lowest states are too close to rank with confidence. DFT often gives a metal weak moments that the real one lacks, so this one's may not be real."]}, "run_times": {"this_property": ["r²SCAN single point with electric field gradients, 2 runs (12 atoms, spin-polarised): 40 s (338 k-points) and 74 s (784 k-points) on 16 vCPUs.", "r²SCAN single point (12 atoms, 338 k-points, spin-polarised): 34 s on 16 vCPUs (AMD EPYC).", "Together these used 39 vCPU-minutes."]}}